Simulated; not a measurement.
{"formula": "SnO2", "space_group": "P4_2/mnm", "property": "point defect", "of": {"defect": "S on O's site"}, "method": {"name": "DD-RSH-CAM supercell at one k-point, with the atoms held where r²SCAN left them after a search in PBEsol, and corrected for its size", "program": "VASP 6.6.1, with our DFT code for the band gap and the permittivities, and pydefect 0.10.1 for the correction", "known_error": "This sort of defect wasn't checked systematically, but donors' levels deeper than 0.1 eV were 0.4 eV from measured ones on average, and anion vacancies' 0.2 eV."}, "notes": ["Charges from +2 to −2 were calculated, in a supercell of 72 atoms whose images lie 9.5 Å apart. There, at one mean-value k-point, away from Γ, VASP relaxed 13 defect structures with PBEsol, and then, with r²SCAN, the best at each charge that the defect held. A relaxation stops, often at its first step in the second functional, once it is predicted to gain under 4 meV more in the first or 8 meV in the second, and that gain is counted. One that runs out of steps may have up to 50 meV left. The size correction (after Kumagai and Oba) uses a static permittivity of 9.6 to 11.9 by axis.", "VASP then ran DD-RSH-CAM on three of the defect's structures and on the perfect cell, with the atoms held. Those are the states that were stable in r²SCAN or might become so, and the hybrid hasn't tested any other charge. The valence-band top is the perfect cell's highest level, moved by r²SCAN's step from its k-point to the true top, and the gap of 4.1 eV is DD-RSH-CAM's by our DFT code. These values leave out spin–orbit coupling, which hardly changes the ground state's gap. DD-RSH-CAM's share of exact exchange falls from 100% at short range to 24% at long range, which is the inverse of the crystal's electronic permittivity, and is half way between at 0.3 Å.", "An electron that might trap itself beside it wasn't sought. Only the nearest neighbours are listed, so longer bonds may be left out.", "In our tests on nine oxides of Zn, Cd or main-group metals, DD-RSH-CAM's gap was always wider than the measured one, by 0.7 eV on average. So this gap may be too wide, and levels may lie nearer one edge or both than is given.", "The remaining notes are on the crystal's structure and ground state.", "The gap of an oxide of Zn, Cd, In or tetravalent Sn in r²SCAN is often half the real one."], "caution": "Some of these results are doubtful; see the notes after them.", "structure": {"cell": {"a": 4.76, "c": 3.201}, "sites": [["Sn", "2a", 0, 0, 0], ["O", "4f", 0.3059, 0.3059, 0]], "relaxed_in": "r²SCAN", "starting_structure": "a calculated one from the Materials Project"}, "values": {"host_band_gap_eV": 4.14, "stable_charges": [1, 0], "transition_levels": [{"charges": "+1/0", "above_valence_band_eV": 1.87, "below_conduction_band_eV": 2.27}]}, "ground_state": {"method": "r²SCAN", "program": "our DFT code", "energy_above_hull_meV_per_atom": 0, "magnetic_order": "none"}, "notes_on_the_results": {"notes": ["As the Fermi level rises through the gap, the defect's charge goes from +1 to 0. (+1/0) lies 1.87 eV above the valence-band top and 2.27 eV below the conduction-band bottom. No negative state was found to be stable in the gap.", "Counting from the valence-band top, the study from r²SCAN's energies, in HSE06's gap of 2.8 eV, has (+1/0) at 1.13 eV. That puts (+1/0) 1.71 eV below HSE06's conduction-band bottom.", "At a charge of 0, it has 3 Sn at 2.29 to 2.34 Å, where O had 3 Sn at 2.06 Å, and lies 0.5 Å off the site. At a charge of +1, with one unpaired electron and 65% of the atoms' spin on one S, it has 3 Sn at 2.33 to 2.39 Å and 5 O at 2.78 to 2.83 Å, where O had 3 Sn at 2.06 Å and 5 O at 2.61 to 2.92 Å, and lies 0.4 Å off the site.", "At a charge of +2, DD-RSH-CAM leaves a force of 2.1 eV/Å, net of any in the perfect cell, on an atom of a localised state that misses being stable by 0.37 eV, so that state might gain up to some tenths of an eV by relaxing.", "The remaining notes are on the crystal's structure and ground state.", "The crystal's relaxation began in space group Pnnm with 6 atoms in the primitive cell, and ended within 0.03 Å of the higher symmetry of space group P4_2/mnm."]}, "run_times": {"this_property": ["Our DFT code, r²SCAN DFPT permittivity and Born charges with their ground state (6 atoms, 192 k-points, further k-points of its own for the field's response): 25 s on 4 vCPUs (AMD EPYC).", "Our DFT code, RPA@r²SCAN dielectric matrix at one q-point with its ground state (6 atoms, 8 k-points, 651 empty bands, 150 eV screening cutoff): 7 s on 4 vCPUs (AMD EPYC).", "Our DFT code, DD-RSH-CAM single point (6 atoms, 175 k-points): 11 s on 16 vCPUs (AMD EPYC).", "Our DFT code, r²SCAN single point (6 atoms, 175 k-points): 5 s on 4 vCPUs (AMD EPYC).", "Our DFT code, HSE06 single point (6 atoms, 175 k-points): 10 s on 16 vCPUs (AMD EPYC).", "Our DFT code, r²SCAN single point with band energies (6 atoms, 250 k-points, bands at 4 k-points): 5 s on 4 vCPUs (AMD EPYC).", "Our DFT code, r²SCAN DFPT Γ-point phonons, permittivity and Born charges with their ground state (6 atoms, 192 k-points, further k-points of its own for the field's response): 42 s on 4 vCPUs (AMD EPYC).", "pydefect, finite-size charge corrections, 16 runs: 2 to 3 s each on 4 vCPUs, summing to 35 s.", "Its runs, timed or not, include those on the perfect crystal, and the semilocal search for the defect's structures."]}}